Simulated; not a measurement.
{"formula": "Li2ScPaSe4", "space_group": "P2/m", "property": "band gap", "method": {"name": "HSE06, without phonons or spin–orbit coupling", "program": "dft", "known_error": "In our tests HSE06 left no gap in two magnets that are measured to have one of about 1 eV or more."}, "notes": ["The calculation keeps the crystal's symmetry, so it could miss a gap that needs orbitals or charges to order, or atoms to pair.", "The remaining notes are on the crystal's structure and ground state.", "Few compounds of Pa have been made, so a missing competing phase is likelier than usual.", "A partly filled 5f shell has several states in r²SCAN, and a calculation can end in one that is up to 0.1 eV per atom above the lowest, with another gap and another ranking of the magnetic orders.", "r²SCAN puts the filled 5f levels of protactinium too high and the empty ones too low, which can close a gap.", "r²SCAN can give a metal moments that are too large, or that the real one lacks, and can choose the wrong order."], "caution": "The crystal's structure or ground state is in some doubt; see the notes after the results.", "values": {"band_gap_eV": 0.0}, "structure": {"cell": {"a": 6.895, "b": 3.909, "c": 6.935, "beta": 108.63}, "sites": [["Li", "1a", 0, 0, 0], ["Li", "1e", 0.5, 0.5, 0], ["Sc", "1f", 0, 0.5, 0.5], ["Pa", "1g", 0.5, 0, 0.5], ["Se", "2m", 0.2374, 0, 0.7455], ["Se", "2n", 0.2332, 0.5, 0.2407]], "relaxed_in": "r²SCAN", "starting_structure": "a calculated one from the Alexandria database"}, "ground_state": {"method": "r²SCAN", "program": "dft", "energy_above_hull_meV_per_atom": 36, "band_gap_eV": 0.0, "band_gap_with_spin_orbit_eV": 0.0, "magnetic_order": "antiferromagnetic"}, "notes_on_the_results": {"notes": ["The remaining notes are on the crystal's structure and ground state.", "The ground state's moments on protactinium are the spins alone, without the orbital moments that spin–orbit coupling brings. The real moments on protactinium, and their order, may be quite different, or they may vanish.", "Spin–orbit coupling takes the ground state's density of states at the Fermi level from 0.37 to 0.44 per eV per atom."]}, "run_times": {"this_property": ["HSE06 single point with band energies (16 atoms, 40 k-points, bands at 9 k-points, spin-polarised): 17 min on 16 vCPUs (Intel Xeon).", "HSE06 single point with band energies (16 atoms, 40 k-points, bands at 9 k-points, spin-polarised): 15 min on 32 vCPUs (Intel Xeon).", "PBEsol+U single point, 3 runs (16 atoms, 8 k-points, spin-polarised): 21 to 44 s each on 4 vCPUs (Intel Xeon), summing to 89 s.", "PBEsol+U search for the lowest filling of the orbitals (16 atoms, 8 k-points, spin-polarised, light settings): 55 s on 4 vCPUs (Intel Xeon).", "Together these used 13 vCPU-hours."]}}